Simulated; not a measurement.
{"formula": "C14H8CuN4S2", "space_group": "C2/c", "property": "electric field gradients and quadrupole couplings", "method": {"name": "r²SCAN+rVV10", "program": "dft", "known_error": "In our tests on 74 crystals, none a known magnet or with a U, 83 quadrupole couplings lay typically 10% from the measured ones, but small ones can be far off, and in four salts with nearly degenerate d orbitals Fe's Mössbauer splittings were mostly 1.6 to 3 times too large."}, "notes": ["The gradients are for atoms at rest. Vzz is the tensor's principal value of largest size. A coupling is the size of eQVzz/h, for the isotope's tabulated quadrupole moment Q (Stone, IAEA, INDC(NDS)-0833, 2021). A site's number counts its element's sites in the structure's order.", "The gradients are those of the magnetic state, whose order, uneven filling of the orbitals or slight distortion can give a site a gradient or an asymmetry that the structure's symmetry forbids. Where it makes a site's atoms differ, the largest is given. An NQR line leaves out the hyperfine field of that order, which would split it.", "Our tests had no ²H, and no ¹⁴N in a molecule. Where water or a CH₃, NH₃ or NH₄ group turns, a measured coupling is an average, and can be far smaller.", "The remaining notes are on the crystal's structure and ground state.", "Without a U, the gap in r²SCAN+rVV10 of a compound with moments on an open d shell can be several times too narrow.", "r²SCAN+rVV10 can choose the wrong magnetic order, or give one to a crystal that really has none."], "caution": "Some of these results are doubtful; see the notes after them.", "values": {"sites": {"Cu": {"Vzz_1e21_V_per_m2": -10.9, "asymmetry": 0.04, "Vzz_axis": "at 89° to its shortest bond (to N)", "isotope": "63Cu", "quadrupole_coupling_size_MHz": 57.9, "highest_NQR_line_MHz": 29.0}, "C1": {"Vzz_1e21_V_per_m2": 3.01, "asymmetry": 0.38}, "C2": {"Vzz_1e21_V_per_m2": -2.31, "asymmetry": 0.8}, "C3": {"Vzz_1e21_V_per_m2": 2.91, "asymmetry": 0.17}, "C4": {"Vzz_1e21_V_per_m2": -3.23, "asymmetry": 0.05}, "C5": {"Vzz_1e21_V_per_m2": 3.2, "asymmetry": 0.79}, "C6": {"Vzz_1e21_V_per_m2": 3.97, "asymmetry": 0.14}, "C7": {"Vzz_1e21_V_per_m2": 2.96, "asymmetry": 0.18}, "N1": {"Vzz_1e21_V_per_m2": -2.21, "asymmetry": 0.07, "isotope": "14N", "quadrupole_coupling_size_MHz": 1.09, "highest_NQR_line_MHz": 0.838}, "N2": {"Vzz_1e21_V_per_m2": -5.39, "asymmetry": 0.01, "isotope": "14N", "quadrupole_coupling_size_MHz": 2.67, "highest_NQR_line_MHz": 2.01}, "H1": {"Vzz_1e21_V_per_m2": 2.83, "asymmetry": 0.05, "isotope": "2H", "quadrupole_coupling_size_MHz": 0.196, "highest_NQR_line_MHz": 0.149}, "H2": {"Vzz_1e21_V_per_m2": 2.8, "asymmetry": 0.07, "isotope": "2H", "quadrupole_coupling_size_MHz": 0.194, "highest_NQR_line_MHz": 0.149}, "H3": {"Vzz_1e21_V_per_m2": 2.74, "asymmetry": 0.04, "isotope": "2H", "quadrupole_coupling_size_MHz": 0.19, "highest_NQR_line_MHz": 0.144}, "H4": {"Vzz_1e21_V_per_m2": 2.89, "asymmetry": 0.06, "isotope": "2H", "quadrupole_coupling_size_MHz": 0.2, "highest_NQR_line_MHz": 0.153}, "S": {"Vzz_1e21_V_per_m2": 20.7, "asymmetry": 0.04, "isotope": "33S", "quadrupole_coupling_size_MHz": 34.8, "highest_NQR_line_MHz": 17.4}}}, "structure": {"cell": {"a": 13.814, "b": 10.087, "c": 10.305, "beta": 113.07}, "sites": [["Cu", "4e", 0, 0.1167, 0.25], ["C", "8f", 0.0363, 0.3698, 0.7206], ["C", "8f", 0.0375, 0.388, 0.2186], ["C", "8f", 0.0752, 0.4911, 0.6881], ["C", "8f", 0.1118, 0.0639, 0.6129], ["C", "8f", 0.1393, 0.2648, 0.1318], ["C", "8f", 0.1489, 0.5021, 0.1253], ["C", "8f", 0.1805, 0.38, 0.0974], ["N", "8f", 0.0705, 0.0141, 0.6808], ["N", "8f", 0.0693, 0.2685, 0.1904], ["H", "8f", 0.0653, 0.2771, 0.6966], ["H", "8f", 0.1629, 0.1672, 0.1113], ["H", "8f", 0.1796, 0.4071, 0.5995], ["H", "8f", 0.2382, 0.3726, 0.0506], ["S", "8f", 0.1714, 0.135, 0.524]], "relaxed_in": "r²SCAN+rVV10", "starting_structure": "a measured one from the Crystallography Open Database"}, "ground_state": {"method": "r²SCAN+rVV10", "program": "dft", "energy_above_hull_meV_per_atom": 228, "magnetic_order": "ferromagnetic", "kind_of_order_is_decided_in_this_method": false}, "notes_on_the_results": {"notes": ["By Löwdin's projections, Cu's d orbitals hold 9.28 electrons, and dxy + dx²−y² − (dxz + dyz)/2 − dz² is −0.59, with z along the axis of Vzz. These counts move charge from anions to cations, so they compare only between sites with like neighbours, and to about 0.03 electron. A positive imbalance makes Vzz more positive, but uneven p orbitals, which aren't counted, often outweigh it.", "Where the asymmetry is near 1, Vzz's sign and axis say little.", "The remaining notes are on the crystal's structure and ground state.", "The magnetic order is undecided, since the lowest states are too close to rank with confidence.", "The gap depends on the order: in r²SCAN+rVV10 and on the same k-points, another state, with opposed spins and no net moment, has a gap that is 0.06 eV wider."]}, "run_times": {"this_property": ["r²SCAN+rVV10 single point with electric field gradients (58 atoms, 60 k-points, spin-polarised): 82 s on 16 vCPUs (Intel Xeon).", "r²SCAN+rVV10 single point (58 atoms, 60 k-points, spin-polarised): 2.1 min on 16 vCPUs (Intel Xeon).", "Together these used 56 vCPU-minutes."]}}